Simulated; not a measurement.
{"formula": "Sr2FeO3Cl", "space_group": "P4/nmm", "property": "infrared spectrum", "method": {"name": "r²SCAN+U (U = 2.5 eV on Fe), from the harmonic vibrations at Γ and the Born charges, with those charges from Berry phases, and with the electronic permittivity in HSE06", "program": "dft", "known_error": "In our tests of r²SCAN on 200 measured infrared and Raman lines of 41 crystals, half of the frequencies were within 1.6% and nine in ten within 7%, soft ones worst, but no intensity was compared with a measurement; none of those tests was on a magnet."}, "notes": ["In our tests HSE06's electronic permittivity was 5% below the measured one in MnO, and 7 to 25% below PBEsol+U's in four oxides.", "By symmetry, the optical modes are 6A1g + B1g + 7Eg, seen in Raman spectra alone; 5A2u + 6Eu, seen in infrared spectra alone; and B2u, seen in neither.", "Only a few kinds of bond are examined in naming a mode's motion, so it may also stretch others.", "The magnetic order has less symmetry than the atoms, and the modes are averaged over its domains, so any splitting that it causes is left out.", "The lines are at their harmonic, transverse frequencies. Stability away from Γ wasn't calculated. Intensities are areas, averaged over directions and for a mole of the formula as it's written. A relative one has the largest as 100, and is null where symmetry forbids the line. Brackets give the direction of the field that is absorbed. Only the main shares of the kinetic energy are given.", "The remaining notes are on the crystal's structure and ground state.", "In our tests on oxides, the gap in r²SCAN with a U missed measured ones by 0.5 eV on average, and was about as often too wide as too narrow.", "r²SCAN+U can choose the wrong magnetic order, or give one to a crystal that really has none."], "structure": {"origin_choice": 2, "cell": {"a": 3.931, "c": 14.375}, "sites": [["Sr", "2c", 0.25, 0.25, 0.0958], ["Sr", "2c", 0.25, 0.25, 0.343], ["Fe", "2c", 0.25, 0.25, 0.7937], ["O", "2c", 0.25, 0.25, 0.9256], ["O", "4f", 0.75, 0.25, 0.2297], ["Cl", "2c", 0.25, 0.25, 0.5764]], "relaxed_in": "r²SCAN+U (U = 2.5 eV on Fe)", "starting_structure": "a measured one from the Crystallography Open Database"}, "values": {"infrared_active_lines": 11, "strongest_line_cm-1": 303, "its_intensity_km_per_mol": 1869, "total_intensity_km_per_mol": 4489, "highest_polar_longitudinal_frequency_cm-1": 687, "lines": [{"frequency_cm-1": 57, "symmetry": "Eg", "relative_intensity": null, "raman_active": true, "kinetic_energy": "Sr 61%, Fe 18%"}, {"frequency_cm-1": 88, "symmetry": "Eu (⊥ c)", "relative_intensity": 4, "raman_active": false, "kinetic_energy": "Sr 81%, Cl 18%"}, {"frequency_cm-1": 99, "symmetry": "A1g", "relative_intensity": null, "raman_active": true, "kinetic_energy": "Sr 59%, Cl 16%"}, {"frequency_cm-1": 103, "symmetry": "Eg", "relative_intensity": null, "raman_active": true, "kinetic_energy": "Sr 91%"}, {"frequency_cm-1": 121, "symmetry": "A2u (∥ c)", "relative_intensity": 6, "raman_active": false, "kinetic_energy": "Cl 65%, Sr 31%"}, {"frequency_cm-1": 147, "symmetry": "Eu (⊥ c)", "relative_intensity": 13, "raman_active": false, "kinetic_energy": "O 44%, Cl 20%, Fe 20%"}, {"frequency_cm-1": 161, "symmetry": "Eg", "relative_intensity": null, "raman_active": true, "kinetic_energy": "O 37%, Fe 33%, Sr 17%"}, {"frequency_cm-1": 174, "symmetry": "Eu (⊥ c)", "relative_intensity": 19, "raman_active": false, "kinetic_energy": "Cl 50%, Sr 38%"}, {"frequency_cm-1": 179, "symmetry": "A2u (∥ c)", "relative_intensity": 9, "raman_active": false, "kinetic_energy": "Sr 73%"}, {"frequency_cm-1": 184, "symmetry": "A1g", "relative_intensity": null, "raman_active": true, "kinetic_energy": "Sr 80%, Fe 18%"}, {"frequency_cm-1": 187, "symmetry": "A1g", "relative_intensity": null, "raman_active": true, "kinetic_energy": "Cl 51%, Fe 30%"}, {"frequency_cm-1": 192, "symmetry": "Eg", "relative_intensity": null, "raman_active": true, "kinetic_energy": "Cl 71%, Sr 25%"}, {"frequency_cm-1": 217, "symmetry": "A2u (∥ c)", "relative_intensity": 0, "raman_active": false, "kinetic_energy": "Fe 40%, Sr 37%"}, {"frequency_cm-1": 221, "symmetry": "A1g", "relative_intensity": null, "raman_active": true, "kinetic_energy": "Sr 48%, Cl 32%, Fe 17%"}, {"frequency_cm-1": 223, "symmetry": "Eu (⊥ c)", "relative_intensity": 2, "raman_active": false, "kinetic_energy": "O 60%, Fe 31%"}, {"frequency_cm-1": 245, "symmetry": "Eg", "relative_intensity": null, "raman_active": true, "kinetic_energy": "O 76%, Fe 18%"}, {"frequency_cm-1": 262, "symmetry": "B1g", "relative_intensity": null, "raman_active": true, "kinetic_energy": "O 100%"}, {"frequency_cm-1": 263, "symmetry": "B2u", "relative_intensity": null, "raman_active": false, "kinetic_energy": "O 100%"}, {"frequency_cm-1": 303, "symmetry": "Eu (⊥ c)", "relative_intensity": 100, "raman_active": false, "kinetic_energy": "O 73%, Fe 26%"}, {"frequency_cm-1": 303, "symmetry": "Eg", "relative_intensity": null, "raman_active": true, "kinetic_energy": "O 73%, Fe 26%"}, {"frequency_cm-1": 411, "symmetry": "A2u (∥ c)", "relative_intensity": 20, "raman_active": false, "kinetic_energy": "O 75%, Fe 23%"}, {"frequency_cm-1": 457, "symmetry": "A1g", "relative_intensity": null, "raman_active": true, "kinetic_energy": "O 87%"}, {"frequency_cm-1": 529, "symmetry": "Eu (⊥ c)", "relative_intensity": 45, "raman_active": false, "kinetic_energy": "O 96%", "motion": "stretches Fe–O"}, {"frequency_cm-1": 529, "symmetry": "Eg", "relative_intensity": null, "raman_active": true, "kinetic_energy": "O 96%", "motion": "stretches Fe–O"}, {"frequency_cm-1": 636, "symmetry": "A2u (∥ c)", "relative_intensity": 22, "raman_active": false, "kinetic_energy": "O 90%", "motion": "stretches Fe–O"}, {"frequency_cm-1": 641, "symmetry": "A1g", "relative_intensity": null, "raman_active": true, "kinetic_energy": "O 85%", "motion": "stretches Fe–O"}]}, "ground_state": {"method": "r²SCAN+U", "program": "dft", "energy_above_hull_meV_per_atom": 0, "magnetic_order": "antiferromagnetic"}, "notes_on_the_results": {"notes": ["The Born charges, as means over directions and each element's atoms, are 2.43 for Sr, 3.44 for Fe, −2.33 for O and −1.32 for Cl. A line's dipole needn't follow from the mean Born charges, since their principal values run from 2.38 to 3.98 for Fe and from −3.64 to −1.62 for O."]}, "run_times": {"this_property": ["r²SCAN+U finite-difference Γ-point phonons with their ground state (28 atoms, 32 k-points, spin-polarised): 3.8 min on 16 vCPUs (AMD EPYC).", "r²SCAN+U single point with Berry-phase polarisation, 19 runs (28 atoms, 72 k-points, spin-polarised): 18 to 55 s each on 16 vCPUs (AMD EPYC), summing to 13 min.", "HSE06 single point (28 atoms, 16 k-points, spin-polarised): 53 s on 16 vCPUs (AMD EPYC).", "HSE06 DFPT permittivity and Born charges with their ground state (28 atoms, 16 k-points, further k-points of its own for the field's response, spin-polarised): 6.2 min on 32 vCPUs (AMD EPYC).", "Together these used 7.9 vCPU-hours."]}}